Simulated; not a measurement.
{"formula": "TlBaPuCl6", "space_group": "P-31c", "property": "effective masses", "method": {"name": "r²SCAN+rVV10 without spin–orbit coupling or phonons, as the bare bands' conductivity masses, averaged over each edge's carriers at 300 K", "program": "The DFT code and BoltzTraP2 26.3.1"}, "notes": ["A carrier's mass is the harmonic mean over directions.", "The distance to the next band is the least at one k-point, among the states within 0.1 eV of the edge.", "The masses are averaged over magnetic domains.", "A density-of-states mass is that of one band with both spins which would hold as many carriers.", "The moments are held in their order, which a real crystal may have lost at 300 K. Another order, even of nearly the same energy, can halve or double a heavy mass.", "Values are capped at 50 mₑ. A heavier mass is only rough, and the interpolation's noise can make it far too light.", "In reality an actinide's 5f bands are much changed by spin–orbit coupling and by correlation, which are left out, so the figures for any edge that is made of them are only a rough guide.", "The remaining notes are on the crystal's structure and ground state.", "A partly filled 5f shell has several states in r²SCAN, and a calculation can end in one that is up to 0.1 eV per atom above the lowest, with another gap and another ranking of the magnetic orders.", "r²SCAN puts the filled 5f levels of plutonium too high and the empty ones too low, so the real gap may be much wider than r²SCAN's, as it was by 1.5 to 2 eV in our tests of three dioxides.", "With spin–orbit coupling a gap in r²SCAN+rVV10 is usually too narrow, so it needn't be nearer the real one than the gap without.", "r²SCAN+rVV10 can choose the wrong magnetic order, or give one to a crystal that really has none."], "caution": "Some of these results are doubtful; see the notes after them.", "values": {"electron_mass_mₑ": "over 50", "electron_masses_by_direction_mₑ": {"in the ab plane": "over 50", "along c": "over 50"}, "electron_density_of_states_mass_mₑ": 15, "effective_density_of_conduction_states_at_300_K_per_cm3": 1.5e+21, "conduction_bottom_at": "M", "distance_to_the_next_conduction_band_of_its_spin_eV": 0.0, "distance_to_the_conduction_bottom_of_the_other_spin_eV": 1.61, "hole_mass_mₑ": "over 50", "hole_masses_by_direction_mₑ": {"in the ab plane": "over 50", "along c": "over 50"}, "hole_density_of_states_mass_mₑ": 24, "effective_density_of_valence_states_at_300_K_per_cm3": 2.9e+21, "valence_top_at": "L", "distance_to_the_next_valence_band_of_its_spin_eV": 0.0, "distance_to_the_valence_top_of_the_other_spin_eV": 1.66}, "structure": {"cell": {"a": 7.759, "c": 11.857}, "sites": [["Tl", "2b", 0, 0, 0], ["Ba", "2c", "1/3", "2/3", 0.25], ["Pu", "2d", "2/3", "1/3", 0.25], ["Cl", "12i", 0.0332, 0.3764, 0.6257]], "relaxed_in": "r²SCAN+rVV10", "starting_structure": "a calculated one from the Alexandria database"}, "ground_state": {"method": "r²SCAN+rVV10", "program": "dft", "energy_above_hull_meV_per_atom": 111, "magnetic_order": "ferromagnetic", "kind_of_order_is_decided_in_this_method": false}, "notes_on_the_results": {"notes": ["Electrons, whose edge lies at M: 100 mₑ in the ab plane and 110 along c, with a harmonic mean of 100. Their density-of-states mass, that of one band with both spins which would hold as many carriers as all their valleys do, is 15.2 mₑ. At the edge's own wavevector, the next band of its spin lies 0.04 eV higher. Among the states within 0.1 eV of the edge, that vertical distance falls to zero. The other spin's edge lies about 1.61 eV higher.", "The valence band comes within 0.02 eV of its top at M too.", "Holes, whose edge lies at L: 8000 mₑ in the ab plane and 7400 along c, with a harmonic mean of 7800. Their band comes within 0.02 eV of that edge at M, where the gap counts as direct. Their density-of-states mass, that of one band with both spins which would hold as many carriers as all their valleys do, is 23.7 mₑ. Two bands of one spin meet at the edge, to within 5 meV. The other spin's edge lies about 1.66 eV lower.", "The gap of these bands, 1.11 eV, is well under HSE06's, 3.59, so their edges may be other states than the real ones, or have other shapes.", "The interpolation failed our checks on a uniform k-mesh of 81 points, so these masses are from one of 256, with any finer points near the band edges.", "A check of the slopes at some points suggests that the interpolation makes the holes about 8% too light.", "The remaining notes are on the crystal's structure and ground state.", "The ground state's moments on plutonium are the spins alone, without the orbital moments that spin–orbit coupling brings. The real moments on plutonium, and their order, may be quite different, or they may vanish.", "The magnetic order is undecided, since the lowest states are too close to rank with confidence. The spins lie 7.4 Å or more apart and hardly couple, so they would be paramagnetic at all but the lowest temperatures.", "A distortion to a lower symmetry strains the crystal by up to 0.5% and shifts atoms by up to 0.01 Å, which is averaged out in the structure that is given."], "on_the_method": {"known_error": "We have no test on magnets or on bands as narrow as its electrons' and holes', whose masses depend strongly on the functional, and whose real carriers often hop as small polarons."}}, "run_times": {"this_property": ["r²SCAN+rVV10 single point with band energies, 10 runs (18 atoms, 60 k-points, spin-polarised): from 2.1 min (bands at 1 k-point) to 7.8 min (bands at 320 k-points) on 16 vCPUs (Intel Xeon), summing to 43 min.", "BoltzTraP2, band interpolation and Boltzmann transport, 2 runs (18 atoms, 10 bands): 4 s (106 irreducible k-points) and 5 s (28 irreducible k-points) on 4 vCPUs (AMD EPYC).", "Together these used 11 vCPU-hours."]}}